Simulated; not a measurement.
{"property": "XPS core-level shifts at a defect", "host": "bixbyite Y₂O₃", "formula": "Y2O3", "space_group": "Ia-3", "defect": "Si on a site of Y next to a vacancy of O", "symbol": "Si_Y–v_O(+3)", "charge": 3, "series": ["Core-level shifts of Si in bixbyite Y₂O₃", "Core-level shifts of the host's atoms around a guest on a site of Y next to a vacancy of O in bixbyite Y₂O₃"], "method": "Every value is calculated by DFT, and not measured, in the plane-wave PAW program VASP 6.6.1. The cell has 160 sites, on a lattice from r²SCAN in our DFT code, with one mean-value k-point, a cutoff of 410 eV and the PAW files O, Si_GW and Y_sv. The start is the lowest state of this charge in an earlier search of many sites, shapes and spins, in r²SCAN and HSE06. Its relaxation is in the meta-GGA r²SCAN, as a closed shell. That state's bonds, charges and core levels are used to choose at most three atoms, within 5.5 Å of the defect. On that structure, r²SCAN, the screened hybrid HSE06 and the GGA PBEsol give each one's binding energy as the difference of two total energies (ΔSCF), without and with a whole core hole. Its electron leaves the cell, the valence electrons relax, and the atoms and the other core electrons are held. The hole has no spin, and there is no spin–orbit coupling. Such an energy holds a constant of the PAW file, so only its shift is given, from a reference in the same supercell. Our own code aligns each cell with the perfect one by its far atoms' core levels, and takes out the potential of a charged defect's images, as Kumagai and Oba's point charges (Phys. Rev. B 89, 195205) in the crystal's calculated static permittivity. Bader charges are from critic2, with the smooth valence density summed in the whole density's basins, so they can differ from all-electron ones. The warm-ups start from neutral atoms' density, which in a charged cell draws a harmless warning from VASP's mixer (BRMIX).", "definitions": "A positive shift is to a higher binding energy. It's that between two peaks of one sample, with one Fermi level, in the limit of few defects. A defect that moves the Fermi level also moves all the peaks together, which isn't counted. A charged defect's own potential is counted, with no screening by free carriers or by a nearby defect of the other sign. The initial-state part is from the Kohn–Sham core level in the ground state, and the screening part is the rest, which is negative where the electrons screen the hole better than at the reference. The final state is the one that an SCF with a closed shell reached, and there are no satellites, widths or intensities. Few atoms lie beside a dilute defect, so a shift doesn't show that its peak could be seen. A small v is a vacancy.", "lab_check": "This method missed its lab check, whose mark was a mean miss of 25%. On 36 shifts of a host's atom with one or two known bonds changed, r²SCAN's mean miss was 0.63 eV, or 56% of the measured shifts' mean size (59% in HSE06 and 52% in PBEsol). Of the 34 that were measured at 0.3 eV or more, it gave 33 the right sign and 1 almost no shift, but it gave the smaller shift of Si–H in silicon the wrong sign. All are lines of O, C, Si, Ge or As, so no metal's line was checked, and none was measured at a lone defect in a bulk crystal. They are of the same bond at a surface, at an interface or in a film, where its strain, screening and charge differ. Our shift was too large in 13 of the 14 where our defect was charged (mostly O–H), and too small in 15 of the 22 where it was neutral. On 6 shifts between two forms of a guest, mostly in heavily doped or implanted samples, r²SCAN's mean miss was 2.55 eV (89%), with every sign right. Most of that miss is from two shifts in SiO₂ between forms of opposite charge, which it made about 2.5 times too large.", "known_error": "In our tests in r²SCAN, a cell about twice as large moved 35 shifts at 16 charged defects by a mean 0.02 eV (1.5% of their mean size) and at most 0.08, and 12 shifts at 6 neutral ones by a mean 0.04 eV (6%) and at most 0.15, at a deep defect in silicon. A cutoff of 600 eV with harder PAW files for the light elements moved 20 shifts by a mean 0.01 eV (0.7%). Like atoms' core levels in the perfect cells differ by up to 0.04 eV, and mostly by under 0.01, so a shift of under 0.1 eV means little. Searching 61 defects again, with three times the random moves, found a lower state at 7 of their 183 stable charges (4%).", "notes": ["In our tests on a few gas molecules, the frozen core of this PAW file for Si made Si 2p shifts about 10% larger than all-electron ΔSCF's in PySCF with bonds to F or Cl, and about 20% with bonds to O."], "lines": [{"line": "Si 2p", "atom": "Si1", "which": "the defect's own Si", "neighbours_in_r²SCAN": "4 O at 1.67 to 1.69 Å", "Bader_charge_in_r²SCAN_e": 3.16, "against": "the line of Si_Y(+1) in the same crystal", "shift_eV": {"r²SCAN": 0.48, "HSE06": 0.5, "PBEsol": 0.45}, "agreement_between_methods": "The three methods agree on the sign. They span 0.05 eV, or 10% of their mean size.", "parts_in_r²SCAN_eV": {"initial_state": 0.45, "screening": 0.03}, "alignment_and_images_included_in_r²SCAN_eV": 0.43, "reference_sites_in_r²SCAN": [{"neighbours": "4 O at 1.69 Å", "Bader_charge_e": 3.16}]}, {"line": "O 1s", "atom": "O2", "which": "the O whose bonds the defect changes most, or one of several such, which is on or near a site of its own, 1.7 Å from the nearest part of the defect", "neighbours_in_r²SCAN": "1 Si at 1.67 Å and 3 Y at 2.37 to 2.94 Å", "Bader_charge_in_r²SCAN_e": -1.6, "against": "the line of O in the perfect crystal", "shift_eV": {"r²SCAN": 1.78, "HSE06": 1.81, "PBEsol": 1.61}, "agreement_between_methods": "The three methods agree on the sign. They span 0.20 eV, or 12% of their mean size.", "parts_in_r²SCAN_eV": {"initial_state": 1.51, "screening": 0.27}, "alignment_and_images_included_in_r²SCAN_eV": 0.65, "reference_sites_in_r²SCAN": [{"neighbours": "4 Y at 2.25 to 2.33 Å", "Bader_charge_e": -1.47}]}, {"line": "Y 3d", "atom": "Y7", "which": "the Y whose bonds the defect changes most, or one of several such, which is on or near a site of its own, 2.4 Å from the nearest part of the defect", "neighbours_in_r²SCAN": "5 O at 2.13 to 2.49 Å", "Bader_charge_in_r²SCAN_e": 2.17, "against": "the line of Y on the same kind of site in the perfect crystal", "shift_eV": {"r²SCAN": 1.23, "HSE06": 1.29, "PBEsol": 1.17}, "shift_from_the_mean_line_of_all_its_sites_eV": {"r²SCAN": 1.31, "HSE06": 1.38, "PBEsol": 1.24}, "agreement_between_methods": "The three methods agree on the sign. They span 0.12 eV, or 10% of their mean size.", "parts_in_r²SCAN_eV": {"initial_state": 1.29, "screening": -0.06}, "alignment_and_images_included_in_r²SCAN_eV": 0.63, "reference_sites_in_r²SCAN": [{"is_this_atom's": true, "share": 0.25, "neighbours": "6 O at 2.28 Å", "Bader_charge_e": 2.21, "shift_from_the_mean_eV": 0.08}, {"share": 0.75, "neighbours": "6 O at 2.25 to 2.33 Å", "Bader_charge_e": 2.2, "shift_from_the_mean_eV": -0.03}]}], "structure_in_r²SCAN": {"shape": "One Si lies 0.35 Å from a 6-fold site of Y, with 4 O at 1.67 to 1.69 Å. A 4-fold site of O is empty, 2.45 Å from the Si. Of the host's other atoms, these have drawn apart: Y–O from 2.25 to 2.94 Å. The site of Y that holds Si is of kind 2 of 2, which has 6 O at 2.25 to 2.33 Å in the perfect crystal.", "largest_force_eV_per_Å": 0.03, "triplet_above_the_closed_shell_at_this_structure_and_k_point_eV": 3.78, "nearest_and_most_shifted_atoms": {"columns": "atom, x, y and z (Å from the defect's middle), Bader charge (e), and initial-state shift (eV; O 1s, Si 2p and Y 3d) from its own site in the perfect crystal, or for one of the defect's own atoms from its reference", "rows": ["Si1 0.794 -0.738 0.571 +3.16 +0.45", "O2 -0.136 0.359 1.416 -1.60 +1.51", "O3 1.804 -1.614 1.576 -1.59 +1.56", "O4 -0.105 -1.670 -0.501 -1.60 +1.53", "O5 1.826 0.184 -0.402 -1.58 +1.67", "Y6 -1.886 1.929 1.121 +2.15 +1.12", "Y7 -1.899 -0.876 -2.029 +2.17 +1.29", "Y8 0.972 1.612 -2.079 +2.17 +1.15", "O9 -0.426 0.284 -3.255 -1.48 +1.04", "O10 -2.741 2.889 -0.593 -1.46 +1.09", "O11 -0.986 -2.471 2.195 -1.42 +0.11", "O12 -3.180 0.289 1.868 -1.47 +0.76", "O13 -0.304 3.143 -2.990 -1.46 +0.76", "O14 -3.282 0.557 -2.954 -1.45 +0.86", "O15 -3.171 -1.786 -0.468 -1.46 +0.81", "Y16 0.740 -3.082 3.351 +2.20 +0.50"]}, "references": {"Si_Y(+1)": "One Si lies 0.36 Å from a 6-fold site of Y, with 4 O at 1.69 Å. The site of Y that holds Si is of kind 2 of 2, which has 6 O at 2.25 to 2.33 Å in the perfect crystal."}, "primitive_cell_Å": ["5.3045 5.3045 5.3045", "5.3045 -5.3045 -5.3045", "-5.3045 5.3045 -5.3045"], "supercell_matrix": [[-1, 1, 0], [0, -1, 1], [1, 2, 1]], "nearest_image_Å": 15}, "run_times": ["r²SCAN relaxation in VASP, with core levels and a triplet's single point, 2 runs (159 to 160 atoms): 1,591 to 2,551 s each on 16 vCPUs (Intel Xeon).", "r²SCAN relaxation of the perfect cell in VASP, with core levels and Bader charges (160 atoms): 566 s on 16 vCPUs (AMD EPYC).", "r²SCAN single point in VASP, and its Bader charges in critic2, 3 runs (159 to 160 atoms): 537 to 779 s each on 16 vCPUs (AMD EPYC, Intel Xeon).", "r²SCAN single points without a core hole and with each, in VASP, from a semilocal warm-up, 4 runs (159 to 160 atoms): 598 to 3,636 s each on 16 vCPUs (AMD EPYC, Intel Xeon).", "HSE06 single point without a core hole, in VASP, from a semilocal warm-up, 3 runs (159 to 160 atoms): 3,693 to 4,170 s each on 16 vCPUs (AMD EPYC, Intel Xeon).", "HSE06 single point with a core hole, in VASP, from a semilocal warm-up, 7 runs (159 to 160 atoms): 2,241 to 4,084 s each on 16 vCPUs (AMD EPYC, Intel Xeon).", "PBEsol single points without a core hole and with each, in VASP, from a semilocal warm-up, 4 runs (159 to 160 atoms): 494 to 1,552 s each on 16 vCPUs (AMD EPYC).", "PBEsol single point without a core hole, in VASP, from a semilocal warm-up (160 atoms): 256 s on 16 vCPUs (AMD EPYC)."]}